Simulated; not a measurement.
{"formula": "Zr5Mn4Fe", "space_group": "P4/mmm", "property": "magnetocrystalline anisotropy and orbital moments", "method": {"name": "r²SCAN with spin–orbit coupling, in the projected form, by second variation, summed by tetrahedra", "program": "dft", "known_error": "On 20 ferromagnetic metals in our tests, given their measured structures and orders, it had the measured easy direction for 16 and the anisotropy constant within a factor of two for 10, but another order can reverse its sign. r²SCAN has no unique form for spins that can tilt. On 60 random magnets with small cells, in the DFT code but with smearing, older PAW data and coarser k-meshes, the spin–orbit part in its multicollinear form, which we trust less, differed from the projected form's by a median of 21%, and had the other sign for 6. In the projected form, second variation came within 10% of self-consistent runs for 56 of the 58 of those that had both."}, "notes": ["The anisotropy field is 2K/M, the magnetic hardness is √(K/μ₀M²), and the bound on the energy product is for a coercivity as large as that field.", "The anisotropy is for 0 K, and includes the dipolar energy. We haven't tested the orbital moments against measurements.", "An element's sites are numbered as they come in the structure.", "The remaining notes are on the crystal's structure and ground state.", "r²SCAN puts the magnetic metals Cr, Fe and Co too low in energy beside many of their compounds, so one that has been made can seem unstable, most of all where that element is among its competing phases.", "r²SCAN can give a metal moments that are too large, or that the real one lacks, and can choose the wrong order.", "r²SCAN's large moments on Mn made several metals' volumes over 5% too large in our tests."], "caution": "The crystal's structure or ground state is in some doubt; see the notes after the results.", "structure": {"cell": {"a": 3.216, "c": 17.958}, "sites": [["Zr", "1a", 0, 0, 0], ["Zr", "2g", 0, 0, 0.2067], ["Zr", "2g", 0, 0, 0.4122], ["Mn", "2h", 0.5, 0.5, 0.1031], ["Mn", "2h", 0.5, 0.5, 0.3101], ["Fe", "1d", 0.5, 0.5, 0.5]], "relaxed_in": "r²SCAN", "starting_structure": "a guess, made by putting other elements into a known structure and scaling its cell"}, "values": {"anisotropy_constant_MJ_per_m3": 0.91, "anisotropy_energy_meV_per_magnetic_atom": 0.21, "easy_axis": "c", "direction_is_clear_of_the_k_point_error": true, "anisotropy_field_T": 3.1, "magnetic_hardness_parameter": 1.46, "bound_on_the_energy_product_kJ_per_m3": 107, "spin_magnetisation_T": 0.73, "orbital_moments_μB": {"spins along c": {"Zr1": -0.031, "Zr2": -0.031, "Zr3": -0.025, "Mn1": -0.012, "Mn2": -0.009, "Fe": 0.036}, "spins along a": {"Zr1": -0.019, "Zr2": -0.02, "Zr3": -0.02, "Mn1": -0.005, "Mn2": -0.004, "Fe": 0.036}}}, "ground_state": {"method": "r²SCAN", "program": "dft", "energy_above_hull_meV_per_atom": 124, "magnetic_order": "ferrimagnetic", "kind_of_order_is_decided_in_this_method": false}, "notes_on_the_results": {"notes": ["Spin–orbit coupling is added to the collinear state by second variation. In r²SCAN the spin moments within atomic spheres are Zr1 −0.62, Zr2 −0.62, Zr3 −0.54, Mn1 3.75, Mn2 3.67, Fe 1.80 μB. The magnetic atoms are taken to be those of Mn1, Mn2 and Fe.", "The easy axis is c. Spins at right angles to it, along a, cost 0.210 meV per magnetic atom more, so K = 0.91 MJ/m³, to within about 0.06 from the k-points and how they are summed.", "In meV per magnetic atom, the energy along a less that along c is made of +0.239 from spin–orbit coupling in second variation with smearing, +0.005 from removing the smearing and −0.034 from the dipolar fields between the atoms (without a sample's shape). Half the change in each element's spin–orbit energy is Zr +0.239, Mn −0.012, Fe +0.005. That splits what two elements cause together equally between them, and would add up to the first part if second order were exact.", "Orbital moments are means over a site's atoms, projected on orthogonalised (Löwdin) atomic orbitals, in second variation, and positive where parallel to the atom's spin.", "The dipolar part is summed over the spin density of the run without spin–orbit coupling. It leaves out each atom's field on itself, taking an atom to be all the points that lie nearest to it.", "In its projected form, r²SCAN sees the spin density only along the direction that is being tested, so a tilt of the spins away from that direction has no exchange field.", "The finest k-mesh has 2,304 points. The directions' energies are summed on it by tetrahedra, which have no smearing but converge more slowly with the k-mesh. The density, the spin and orbital moments and the elements' shares have a Gaussian smearing of 0.1 eV. The PAW data and the cutoff, of 561 eV, are the defaults of the DFT code.", "The remaining notes are on the crystal's structure and ground state.", "The magnetic order is undecided, since the lowest states are too close to rank with confidence."]}, "run_times": {"this_property": ["r²SCAN single point (10 atoms, 288 k-points, spin-polarised): 35 s on 4 vCPUs (Intel Xeon).", "NumPy and SciPy, dipolar sum over the spin density: 6 s on 4 vCPUs (Intel Xeon).", "r²SCAN single point with force-theorem magnetic anisotropy, continued from the converged state (10 atoms, 288 k-points, 2,304-point k-mesh for the non-self-consistent bands, spin-polarised): 5.2 min on 4 vCPUs (Intel Xeon).", "Together these used 24 vCPU-minutes."]}}